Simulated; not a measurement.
{"series": "Guests making the same hops into vacancies of amorphous W₅₀Si₂₀N₃₀, in which only the guest changes", "guest": "Be", "host": "amorphous W₅₀Si₂₀N₃₀", "what": "One Be atom on a site of W, hopping into a vacancy of that site's element beside it. A real glass needn't diffuse by vacancies, which can close up, above all when it's warm.", "method": "Plane-wave PAW DFT in our DFT code, in neutral cells at the host's own lattice, with a Gaussian smearing of 0.1 eV and no vibrational terms. r²SCAN relaxed the atoms to about 0.025 eV/Å, and ran climbing-image elastic bands to 0.06, at the one k-point (¼, ¼, ¼) and without the program's default test that a top has only one unstable direction. Its energies are single points with a search for lower electronic states, on a shifted 2×2×2 mesh, with a smooth cutoff centred on 510 eV, and are extrapolated to no smearing. PBEsol and RPBE have the same structures, scaled to the host's volume in that functional, with no relaxation or search of their own, so a very low barrier can come out negative. They start from r²SCAN's state, or for a foreign guest from V to Ni afresh, with a moment on it.", "search": "The learned potential PET-MAD-S 1.6 tried 24 random vacancies, each with up to three of its nearest like atoms. 24 stayed open at both ends of a hop with a barrier, and each took its easiest such hop. r²SCAN ran 12 of them for the host's own atom, and these are among those that it confirmed. So they aren't a fair sample of all its sites, and probably favour that atom over a guest. A guest starts from that atom's band. The potential also relaxed three bowed paths for it, and r²SCAN ran the lowest that went another way, if that was about as low. Other neighbours' hops, and the vacancy's way back round the guest, weren't tried.", "definitions": "The substitution energy is that of exchanging a host atom for the guest, with both elements as reservoirs. It and the binding count from any lower state to which the host relaxed once its atom was put back (host_settled_by_eV). A vacancy's formation energy is against its own element too. The binding is positive where the guest makes the vacancy cheaper to form. The barrier is the path's top over its start. The activation over the host's own atom is the guest's barrier, less that atom's on the same hop and less the binding. An element's reference is its crystal, relaxed in each functional: hexagonal close-packed Be; body-centred cubic W. A rate is (kT/h) exp(−barrier/kT), with that prefactor assumed, for a guest that is already at the start. It ignores the hop back, and so is no rate of diffusion. Neighbours lie within 0.45 Å of the sum of the two covalent radii. Charges and volumes are Bader's, and are null where the program warned of unstable basins at or beside the guest, and for Be, whose charges proved erratic. Moments are Hirshfeld's, and in a host that is otherwise no magnet a small one on the cell alone may be an artefact. atoms_near lists those within 3.6 Å of the guest, by their x, y and z from it in Å. band is at the one k-point, and gives each image's distance of the guest from its start in Å, and its energy in eV. Of the other bands, an unfinished one was usually stopped as too high, so its top is no saddle, and one to no well ends under 0.05 eV below its top. band's_warnings are the program's own codes. estimated_change_at_a_relaxed_volume_eV comes from the pressures and the bulk modulus, and isn't included in any value.", "lab_check": "This sort of host hasn't been checked. In metallic glasses, changes between guests in the main method's mean activation over the host's own atom missed those in measured activation energies of diffusion by 105% of their size.", "known_errors": "Sites differ, and one guest's barriers in one host scatter by a median 60% of their mean. A missed path leaves a barrier too high. Twice as many bowed paths from another seed moved 48 barriers by a mean of 0.000 eV (0.0% of their mean size). Going from the one k-point to the mesh moved 1309 barriers of voids and vacancies by a mean of 0.05 eV (5% of their mean size), and a 3×3×3 mesh then moved 16 voids' barriers by a mean of 0.02 eV (1% of their mean size). VASP's r²SCAN, on the same structures, differed from 23 barriers by a mean of 0.005 eV (0.5% of their mean size). The test of a top's order left 13 voids' barriers unchanged, 12 of them in metallic glasses. Three more, in trial cells of nitrides, gave no comparison, as the repeat found a lower start. No larger cell was tried.", "note": "These cells have only 0.4 to 0.9 N beside each Si, against 2.2 to 3.2 in our W–Si–N glasses with more N. So fast a quench may leave too few Si–N bonds, and the effect on these values is untested.", "the_host": {"cells": "3 periodic cells with no surface, chosen from four or five for a low energy and no strong Bragg peak, though so small a cell can be partly ordered or demixed. Learned potentials quenched them from the melt (NEP89, under 1 GPa, at about 8 and 30 K/ps; PET-MAD-S 1.6 at about 200 K/ps), with springs to keep hot anions from pairing. The learned PET-MAD-S 1.6 annealed each briefly and kept whichever of 340 or more local disturbances, swaps of unlike atoms among them, lowered it, and r²SCAN relaxed it to about zero stress. Such a glass can still settle further, and a deposited film can be more porous, less pure or crystalline.", "atoms_in_a_cell": {"N": 33, "Si": 22, "W": 55}, "in_r²SCAN_without_spin": {"density_g_cm3": 13.04, "one_cell's_rough_bulk_modulus_GPa": 250, "states_at_the_Fermi_level_per_eV_and_atom": 0.35, "mean_Bader_charges_e": {"N": -1.6, "Si": 0.22, "W": 0.87}}}, "over_the_hops": {"on_W_sites": {"substitution_energy_eV": {"count": 4, "mean": {"r²SCAN": 0.14, "PBEsol": 0.33, "RPBE": 0.06}, "r²SCAN's_range": [-0.78, 0.78], "r²SCAN's_standard_error": 0.34, "methods'_agreement_beyond_0.05_eV": {"on_each_member's_sign": {"agree": 3, "disagree": 1}, "on_each_pair's_order": {"agree": 6, "disagree": 0}}}, "binding_to_the_vacancy_eV": {"count": 1, "mean": {"r²SCAN": 0.12, "PBEsol": 0.03, "RPBE": 0.1}, "methods'_agreement_beyond_0.05_eV": {"on_each_member's_sign": {"agree": 0, "disagree": 0, "too_close_to_tell": 1}}}, "barrier_eV": {"count": 4, "mean": {"r²SCAN": 0.7, "PBEsol": 0.61, "RPBE": 0.57}, "r²SCAN's_range": [0.34, 0.92], "r²SCAN's_standard_error": 0.13, "methods'_agreement_beyond_0.05_eV": {"on_each_member's_sign": {"agree": 4, "disagree": 0}, "on_each_pair's_order": {"agree": 3, "disagree": 0, "too_close_to_tell": 3}}}, "activation_over_the_host's_own_atom_eV": {"count": 1, "mean": {"r²SCAN": -1.63, "PBEsol": -1.66, "RPBE": -1.62}, "methods'_agreement_beyond_0.05_eV": {"on_each_member's_sign": {"agree": 1, "disagree": 0}}}}}, "hops": [{"hop": 1, "cell": 1, "between_sites_of": "W", "no_binding": "The guest's places with and without the vacancy are 2.0 Å apart, so the difference between two sites would count as binding.", "doubts": ["At the start, the guest lies over 1 Å from its place in the hop of the host's own atom."], "barrier_eV": {"r²SCAN": 0.34, "PBEsol": 0.33, "RPBE": 0.32}, "end_over_start_eV": {"r²SCAN": 0.13, "PBEsol": 0.23, "RPBE": 0.14}, "substitution_energy_eV": {"r²SCAN": 0.05, "PBEsol": 0.25, "RPBE": -0.14}, "barrier_of_the_host's_own_atom_eV": {"r²SCAN": 0.62, "PBEsol": 0.72, "RPBE": 0.6}, "vacancy's_formation_energy_with_no_guest_eV": {"r²SCAN": 0.87, "PBEsol": 1.11, "RPBE": 0.58}, "log10_of_the_hop's_rate_per_s": {"100 °C": {"r²SCAN": 8.3, "PBEsol": 8.4, "RPBE": 8.6, "spread": 0.3}, "400 °C": {"r²SCAN": 10.6, "PBEsol": 10.6, "RPBE": 10.8, "spread": 0.2}}, "in_r²SCAN": {"with_no_vacancy": {"distance_from_the_site_Å": 0.7, "neighbours": {"N": {"count": 2, "shortest_Å": 1.71, "mean_Å": 1.71}, "Si": {"count": 1, "shortest_Å": 2.41, "mean_Å": 2.41}, "W": {"count": 3, "shortest_Å": 2.36, "mean_Å": 2.51}}, "charge_e": null, "moment_μB": 0.0}, "at_the_start": {"neighbours": {"N": {"count": 3, "shortest_Å": 1.64, "mean_Å": 1.81}, "W": {"count": 4, "shortest_Å": 2.53, "mean_Å": 2.61}}, "charge_e": null, "moment_μB": 0.0, "atoms_near": "N 1.52 0.03 0.61; N 0.02 -1.79 -0.34; N -1.00 0.98 -1.39; W -1.50 -1.71 1.10; W -1.08 -1.08 -2.04; W -2.47 0.70 0.02; W 1.29 -1.98 1.45; Si 3.01 0.06 -0.27; W 1.99 0.48 2.56; N 2.76 -0.90 -1.80; Si 1.84 0.04 -2.96; W 1.42 -2.68 -1.82"}, "at_the_top": {"neighbours": {"N": {"count": 1, "shortest_Å": 1.62, "mean_Å": 1.62}, "W": {"count": 4, "shortest_Å": 2.63, "mean_Å": 2.73}}, "charge_e": null, "moment_μB": 0.0, "atoms_near": "N 1.49 -0.50 -0.42; N -0.16 2.18 0.71; W 2.11 -0.15 1.56; W -2.44 0.04 -1.18; W -1.36 -2.35 -0.05; W 1.37 -2.48 0.40; N -2.75 0.73 0.70; N 0.09 -2.60 -1.46; N -1.69 -1.68 1.86; N -1.16 0.33 -2.77; W 0.08 -1.98 2.59; Si 2.95 -0.54 -1.34; N 1.57 1.48 2.63; W 1.80 2.76 1.03"}, "moving_most_across_the_top": "the guest", "at_the_end": {"neighbours": {"N": {"count": 2, "shortest_Å": 1.67, "mean_Å": 1.67}, "W": {"count": 2, "shortest_Å": 2.7, "mean_Å": 2.75}}, "charge_e": null, "moment_μB": 0.0}, "jump_Å": 1.63, "neighbours_left_behind": 5, "other_atoms_that_moved_over_1_Å": [], "band": [[0.0, 0.0], [0.3, 0.01], [0.9, 0.21], [1.3, 0.29], [1.6, 0.1], [1.6, 0.01], [1.8, 0.08], [1.9, 0.14], [1.6, -0.01]], "other_bands'_tops_eV": ["0.29"], "moved_with_spin": false, "rise_in_the_cell's_pressure_from_start_to_top_GPa": -0.23, "estimated_change_at_a_relaxed_volume_eV": {"barrier": 0.0}}}, {"hop": 2, "cell": 2, "between_sites_of": "W", "doubts": ["Some of these results are doubtful; see the notes after them."], "barrier_eV": {"r²SCAN": 0.65, "PBEsol": 0.29, "RPBE": 0.57}, "end_over_start_eV": {"r²SCAN": -0.62, "PBEsol": -1.04, "RPBE": -0.55}, "substitution_energy_eV": {"r²SCAN": 0.78, "PBEsol": 0.77, "RPBE": 0.65}, "binding_to_the_vacancy_eV": {"r²SCAN": 0.12, "PBEsol": 0.03, "RPBE": 0.1}, "activation_over_the_host's_own_atom_eV": {"r²SCAN": -1.63, "PBEsol": -1.66, "RPBE": -1.62}, "barrier_of_the_host's_own_atom_eV": {"r²SCAN": 2.16, "PBEsol": 1.92, "RPBE": 2.09}, "vacancy's_formation_energy_with_no_guest_eV": {"r²SCAN": 1.07, "PBEsol": 1.34, "RPBE": 0.92}, "log10_of_the_hop's_rate_per_s": {"100 °C": {"r²SCAN": 4.1, "PBEsol": 9.0, "RPBE": 5.2, "spread": 4.9}, "400 °C": {"r²SCAN": 8.3, "PBEsol": 11.0, "RPBE": 8.9, "spread": 2.7}}, "in_r²SCAN": {"with_no_vacancy": {"distance_from_the_site_Å": 0.4, "neighbours": {"N": {"count": 1, "shortest_Å": 1.66, "mean_Å": 1.66}, "Si": {"count": 1, "shortest_Å": 2.45, "mean_Å": 2.45}, "W": {"count": 4, "shortest_Å": 2.53, "mean_Å": 2.77}}, "charge_e": null, "moment_μB": 0.0}, "at_the_start": {"neighbours": {"N": {"count": 1, "shortest_Å": 1.65, "mean_Å": 1.65}, "Si": {"count": 2, "shortest_Å": 2.49, "mean_Å": 2.5}, "W": {"count": 4, "shortest_Å": 2.54, "mean_Å": 2.82}}, "charge_e": null, "moment_μB": 0.0, "atoms_near": "N 1.31 0.95 -0.33; Si -1.12 -2.19 0.38; Si -0.74 -0.95 -2.21; W 0.91 -1.42 1.90; Si -2.34 1.09 0.99; W 1.10 -2.40 -1.18; W -0.37 1.34 2.55; W -2.77 -0.52 -0.82; Si 2.31 0.79 -1.74; W 2.37 0.96 1.74; W 1.06 2.94 0.02; N 2.35 -1.01 -1.86; N 2.84 -1.02 1.59; Si -1.27 3.11 0.81; W -2.35 -0.90 2.38"}, "at_the_top": {"neighbours": {"N": {"count": 1, "shortest_Å": 1.65, "mean_Å": 1.65}, "Si": {"count": 3, "shortest_Å": 2.24, "mean_Å": 2.33}, "W": {"count": 3, "shortest_Å": 2.89, "mean_Å": 2.95}}, "charge_e": null, "moment_μB": 0.0}, "moving_most_across_the_top": "the guest", "at_the_end": {"neighbours": {"N": {"count": 2, "shortest_Å": 1.68, "mean_Å": 1.71}, "W": {"count": 7, "shortest_Å": 2.55, "mean_Å": 2.7}}, "charge_e": null, "moment_μB": 0.0}, "jump_Å": 3.94, "neighbours_left_behind": 7, "other_atoms_that_moved_over_1_Å": ["Si 2.2"], "band": [[0.0, 0.0], [0.4, 0.12], [0.7, 0.11], [1.2, 0.65], [1.8, 0.51], [2.2, 0.0], [2.6, -0.03], [3.2, -0.21], [3.5, -0.2], [3.9, -0.39], [3.9, -0.6]], "other_bands'_tops_eV": ["0.76"], "moved_with_spin": false, "rise_in_the_cell's_pressure_from_start_to_top_GPa": -1.05, "estimated_change_at_a_relaxed_volume_eV": {"barrier": -0.07}}, "notes_on_the_results": {"doubts": ["At the end, the guest lies over 1 Å from its place in the hop of the host's own atom."]}}, {"hop": 3, "cell": 2, "between_sites_of": "W", "no_binding": "Beside the vacancy the guest led to an arrangement that is lower for the host's own atom too, and that gain would count as binding.", "doubts": ["Some of these results are doubtful; see the notes after them."], "barrier_eV": {"r²SCAN": 0.87, "PBEsol": 0.84, "RPBE": 0.62}, "end_over_start_eV": {"r²SCAN": 0.78, "PBEsol": 0.65, "RPBE": 0.53}, "substitution_energy_eV": {"r²SCAN": -0.78, "PBEsol": -0.39, "RPBE": -0.79}, "barrier_of_the_host's_own_atom_eV": {"r²SCAN": 0.49, "PBEsol": 0.6, "RPBE": 0.44}, "log10_of_the_hop's_rate_per_s": {"100 °C": {"r²SCAN": 1.1, "PBEsol": 1.5, "RPBE": 4.5, "spread": 3.4}, "400 °C": {"r²SCAN": 6.6, "PBEsol": 6.8, "RPBE": 8.5, "spread": 1.9}}, "in_r²SCAN": {"with_no_vacancy": {"distance_from_the_site_Å": 0.2, "neighbours": {"N": {"count": 3, "shortest_Å": 1.67, "mean_Å": 1.7}, "W": {"count": 5, "shortest_Å": 2.64, "mean_Å": 2.76}}, "charge_e": null, "moment_μB": 0.0}, "at_the_start": {"neighbours": {"N": {"count": 3, "shortest_Å": 1.66, "mean_Å": 1.68}, "W": {"count": 4, "shortest_Å": 2.6, "mean_Å": 2.75}}, "charge_e": null, "moment_μB": 0.0, "atoms_near": "N 1.59 -0.45 -0.08; N -0.75 1.49 0.02; N -0.72 -1.47 -0.50; W -1.28 1.10 1.98; W -1.28 -1.86 1.48; W 1.10 -2.53 -0.20; N 0.42 0.69 -2.72; W -0.79 -0.95 -2.64; N 1.03 -2.08 -2.23; Si -3.22 -0.25 0.45; W 0.23 3.26 0.44; W 3.37 -0.57 -0.39; W -2.70 2.15 -0.13"}, "at_the_top": {"neighbours": {"N": {"count": 1, "shortest_Å": 1.63, "mean_Å": 1.63}, "W": {"count": 5, "shortest_Å": 2.42, "mean_Å": 2.73}}, "charge_e": null, "moment_μB": 0.0, "atoms_near": "N 0.52 -0.26 -1.52; W -0.77 -0.04 2.30; N 2.37 -0.67 -0.05; W -0.28 -1.94 -1.69; W -2.51 -1.35 -0.03; W 2.00 -0.67 1.94; W -2.27 1.80 0.46; Si 0.08 2.97 0.92; W 2.51 0.05 -1.90; N -2.20 -1.16 -2.07; W -0.18 -2.83 1.74; Si 1.64 1.83 2.29; N 0.21 -3.37 -0.16; N -2.13 2.34 -1.44; W 2.22 -2.75 -0.01"}, "moving_most_across_the_top": "the guest", "at_the_end": {"neighbours": {"N": {"count": 2, "shortest_Å": 1.65, "mean_Å": 1.71}, "W": {"count": 4, "shortest_Å": 2.56, "mean_Å": 2.63}}, "charge_e": null, "moment_μB": 0.0}, "jump_Å": 2.44, "neighbours_left_behind": 5, "other_atoms_that_moved_over_1_Å": ["Si 1.5"], "band": [[0.0, 0.0], [0.1, 0.08], [0.6, 0.61], [1.3, 0.85], [1.9, 0.66], [2.0, 0.79], [2.0, 0.88], [2.0, 0.85], [2.0, 0.89], [2.0], [2.4, 0.86]], "other_bands'_tops_eV": ["1.20 (unfinished)"], "moved_with_spin": false, "rise_in_the_cell's_pressure_from_start_to_top_GPa": 0.85, "estimated_change_at_a_relaxed_volume_eV": {"barrier": 0.03}}, "notes_on_the_results": {"doubts": ["At the start, a host atom lies over 1 Å from its place in the hop of the host's own atom."]}}, {"hop": 4, "cell": 3, "between_sites_of": "W", "no_binding": "The guest's places with and without the vacancy are 1.3 Å apart, so the difference between two sites might count as binding.", "barrier_eV": {"r²SCAN": 0.92, "PBEsol": 0.97, "RPBE": 0.77}, "end_over_start_eV": {"r²SCAN": -0.13, "PBEsol": -0.04, "RPBE": -0.05}, "substitution_energy_eV": {"r²SCAN": 0.52, "PBEsol": 0.68, "RPBE": 0.52}, "barrier_of_the_host's_own_atom_eV": {"r²SCAN": 1.58, "PBEsol": 1.82, "RPBE": 1.44}, "vacancy's_formation_energy_with_no_guest_eV": {"PBEsol": 1.72, "RPBE": 1.43}, "log10_of_the_hop's_rate_per_s": {"100 °C": {"r²SCAN": 0.5, "PBEsol": -0.2, "RPBE": 2.5, "spread": 2.7}, "400 °C": {"r²SCAN": 6.3, "PBEsol": 5.9, "RPBE": 7.4, "spread": 1.5}}, "in_r²SCAN": {"with_no_vacancy": {"distance_from_the_site_Å": 0.7, "neighbours": {"N": {"count": 1, "shortest_Å": 1.68, "mean_Å": 1.68}, "Si": {"count": 3, "shortest_Å": 2.26, "mean_Å": 2.39}, "W": {"count": 3, "shortest_Å": 2.59, "mean_Å": 2.79}}, "charge_e": null, "moment_μB": 0.0}, "at_the_start": {"neighbours": {"N": {"count": 2, "shortest_Å": 1.66, "mean_Å": 1.77}, "W": {"count": 5, "shortest_Å": 2.55, "mean_Å": 2.74}}, "charge_e": null, "moment_μB": 0.0, "atoms_near": "N -0.26 0.20 -1.63; N 1.33 -1.20 0.55; W -0.30 -2.43 0.72; W 2.44 0.52 1.03; W 1.55 0.97 -2.06; W -2.43 -0.80 1.14; Si -1.41 1.38 2.08; W -0.39 -1.61 -2.40; Si -2.61 1.33 -0.12; W 0.14 -0.34 3.02; Si 1.29 2.86 -0.44; W 1.98 -2.31 -1.15; N -2.18 1.88 -1.76; N -0.40 -2.22 2.78"}, "at_the_top": {"neighbours": {"Si": {"count": 2, "shortest_Å": 2.22, "mean_Å": 2.27}, "W": {"count": 2, "shortest_Å": 2.53, "mean_Å": 2.59}}, "charge_e": null, "moment_μB": 0.0}, "moving_most_across_the_top": "the guest", "at_the_end": {"neighbours": {"N": {"count": 1}, "Si": {"count": 1, "shortest_Å": 2.34, "mean_Å": 2.34}, "W": {"count": 6, "shortest_Å": 2.57, "mean_Å": 2.79}}, "charge_e": null, "moment_μB": 0.0}, "jump_Å": 3.45, "neighbours_left_behind": 6, "other_atoms_that_moved_over_1_Å": [], "band": [[0.0, 0.0], [0.4, 0.09], [0.9, 0.66], [1.5, 0.92], [2.1, 0.62], [2.5, 0.19], [2.8, 0.06], [2.9, 0.04], [3.0, 0.02], [3.3, -0.1], [3.5, -0.17]], "moved_with_spin": false, "rise_in_the_cell's_pressure_from_start_to_top_GPa": 0.73, "estimated_change_at_a_relaxed_volume_eV": {"barrier": 0.01}}, "notes_on_the_results": {"doubts": ["At the end, a host atom lies over 1 Å from its place in the hop of the host's own atom."]}}], "run_times": ["r²SCAN relaxations and elastic bands in our DFT code, for a hop into a vacancy, 4 runs (109 atoms): 31 to 70 s each on one H200.", "searches for lower electronic states, and single points in r²SCAN, PBEsol and RPBE, in our DFT code, 4 runs (109 atoms): 2,200 to 2,543 s each on 16 vCPUs (AMD EPYC).", "a search for paths on the learned potential PET-MAD-S 1.6, 4 runs (109 atoms): 581 to 676 s each on 4 vCPUs (AMD EPYC).", "r²SCAN relaxations and elastic bands in our DFT code, for a hop into a vacancy, 4 runs (109 atoms): 54 to 107 s each on one H100.", "searches for lower electronic states, and single points in r²SCAN, PBEsol and RPBE, in our DFT code, 8 runs (109 to 110 atoms): 33 to 91 s each on one H100.", "r²SCAN relaxations in our DFT code, of a guest on the host's site, 4 runs (110 atoms): 157 to 346 s each on 8 vCPUs (AMD EPYC 9755, Intel Xeon Platinum 8488C).", "r²SCAN relaxation of an element's crystal in our DFT code, 2 runs (1 to 2 atoms): 7 to 9 s each on 8 vCPUs (AMD EPYC).", "PBEsol relaxation of an element's crystal in our DFT code, 2 runs (1 to 2 atoms): 6 to 7 s each on 8 vCPUs (AMD EPYC).", "RPBE relaxation of an element's crystal in our DFT code, 2 runs (1 to 2 atoms): 6 to 8 s each on 8 vCPUs (AMD EPYC).", "searches for lower electronic states, and single points in r²SCAN, PBEsol and RPBE, in our DFT code, 3 runs (110 atoms): 29 to 40 s each on one H200."]}